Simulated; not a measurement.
{"formula": "Bi3TaO7", "space_group": "C222_1", "property": "Bader charges", "method": {"name": "r²SCAN, with Bader's analysis of the density", "program": "our DFT code", "known_error": "In our tests on over 100 crystals, our DFT code's and VASP's mean charges of an element differed by 0.01 e in the median, and by about 0.3 e at most, in perchlorates, where our DFT code's match a calculation with all the electrons."}, "notes": ["A Bader charge is not an oxidation state: in a salt it's usually smaller, and in an alloy it also counts how the atoms share the space.", "Our own script averages the atoms' charges, and gives any maximum of the density on a bond between two like atoms of a non-metal or metalloid to those atoms.", "The values leave out spin–orbit coupling.", "The remaining notes are on the crystal's structure and ground state.", "With spin–orbit coupling a gap in r²SCAN is usually too narrow, so it needn't be nearer the real one than the gap without."], "caution": "The crystal's structure or ground state is in some doubt; see the notes after the results.", "values": {"mean_charges_e": {"Bi": 1.98, "Ta": 3.02, "O": -1.28}, "mean_basin_volumes_Å3": {"Bi": 18.2, "Ta": 9.2, "O": 14.3}}, "structure": {"cell": {"a": 7.876, "b": 10.931, "c": 7.608}, "sites": [["Bi", "4a", 0.0475, 0, 0], ["Bi", "8c", 0.2388, 0.2553, 0.7573], ["Ta", "4a", 0.5052, 0, 0], ["O", "4b", 0, 0.1354, 0.25], ["O", "4b", 0, 0.5527, 0.25], ["O", "4b", 0, 0.863, 0.25], ["O", "8c", 0.161, 0.3701, 0.0518], ["O", "8c", 0.2027, 0.3855, 0.4612]], "relaxed_in": "r²SCAN", "starting_structure": "a calculated one from the Alexandria database"}, "ground_state": {"method": "r²SCAN", "program": "our DFT code", "energy_above_hull_meV_per_atom": 20, "magnetic_order": "none"}, "notes_on_the_results": {"notes": ["The remaining notes are on the crystal's structure and ground state.", "The crystal lies 20 meV per atom above another structure of this formula, one built by analogy with a form of Gd₃TaO₇, in space group P-1.", "Without spin–orbit coupling, a wide gap in r²SCAN of an oxide of Bi is typically within about 10% of the measured edge of absorption."]}, "run_times": {"this_property": ["Our DFT code, r²SCAN single point with Bader charges (22 atoms, 128 k-points): 47 s on 4 vCPUs (AMD EPYC)."]}}